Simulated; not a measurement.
{"formula": "Zn7Ga12Al", "space_group": "R-3", "property": "orbital make-up of the electronic states", "method": {"name": "r²SCAN, with Löwdin's projections of the states", "program": "our DFT code", "known_error": "In our tests on 61 crystals, our DFT code and VASP agreed within 0.05 eV on a centre and 1 point on a share nine times in ten, but another choice of orbitals often changes a share by 10 to 60% of itself, and typically moves a centre by 0.1 eV, or by 0.3 for an early metal's d and 0.7 for a metal's p."}, "notes": ["Our DFT code projects the states on free atoms' orbitals, made orthogonal by Löwdin's method, and our own script averages over energy, so counts and shares are approximate.", "A shell's centre is the mean energy of the middle 80% of its filled states, over all its element's atoms, and its marks are the means around their 10% and 90% points. Its count includes its share of the bonds, so a formally empty shell has one too.", "In our tests against measurement (in arXiv:1505.05245 and arXiv:2007.11150), r²SCAN put the d states of Zn and Cd 1.6 to 3.2 eV too high.", "Energies are from the Fermi level, and states are counted down to −17 eV. A shell may have gaps between its marks, so its centre is a mean and needn't be a level. Weight in a distant band can pull a mark far out, and the centre too.", "Densities of states are of both spins, and are converged to about 5%, except beside narrow peaks and in dips. Those at the Fermi level are averaged over about 0.1 eV, so beside a steep edge they take in its tail.", "The rest of the states lies in shells that aren't named, such as most elements' outer s, or in no orbital, as between the atoms. Most metals' empty p shells aren't projected on, so their neighbours' counts and shares take in part of that weight."], "caution": "The crystal's structure or ground state is in some doubt; see the notes after the results.", "structure": {"cell": {"a": 10.889, "c": 10.253}, "sites": [["Zn", "3a", 0, 0, 0], ["Zn", "18f", 0.0522, 0.5013, 0.1733], ["Ga", "18f", -0.0407, 0.2037, 0.0896], ["Ga", "18f", -0.0109, 0.1412, 0.7251], ["Al", "3b", 0, 0, 0.5]], "relaxed_in": "r²SCAN", "starting_structure": "a calculated one from the Alexandria database"}, "values": {"filled_shells": {"Zn 3d": {"electrons_per_atom": 9.9, "centre_eV": -7.86, "lower_mark_eV": -8.2, "upper_mark_eV": -7.4}, "Ga 4s": {"electrons_per_atom": 1.3, "centre_eV": -5.9, "lower_mark_eV": -10.1, "upper_mark_eV": -1.2}, "Ga 4p": {"electrons_per_atom": 2.2, "centre_eV": -4.01, "lower_mark_eV": -8.8, "upper_mark_eV": -0.7}, "Al 3p": {"electrons_per_atom": 2.5, "centre_eV": -5.12, "lower_mark_eV": -9.3, "upper_mark_eV": -1.3}}, "states_at_the_fermi_level_per_eV_per_atom": 0.34, "mean_states_per_eV_per_atom_in_ranges_from_the_fermi_level": {"−1.5 to 0 eV": 0.32, "−0.3 to 0 eV": 0.33, "0 to 0.3 eV": 0.35, "0 to 1.5 eV": 0.35}, "shares_at_the_fermi_level_percent": {"Ga 4p": 58, "Ga 4s": 19, "Al 3p": 2, "Zn 3d": 1, "the rest": 20}, "states_at_the_fermi_level_per_eV_per_atom_of_its_element": {"Zn 3d": 0.011, "Ga 4s": 0.11, "Ga 4p": 0.33, "Al 3p": 0.15}}, "ground_state": {"method": "r²SCAN", "program": "our DFT code", "energy_above_hull_meV_per_atom": 108, "magnetic_order": "none"}, "notes_on_the_results": {"notes": ["Within 1.5 eV of the Fermi level the density of states, per eV and atom and averaged over about 0.1 eV, is highest (0.36) at +0.55 eV. Within 1.5 eV of the Fermi level it is lowest (0.28) at −0.95 eV.", "The remaining notes are on the crystal's structure and ground state.", "The crystal's relaxation moved far from the starting structure."]}, "run_times": {"this_property": ["Our DFT code, r²SCAN single point with density of states (20 atoms, 5×5×5 k-mesh, 10×10×10 k-mesh for the density of states): 78 s on 16 vCPUs (Intel Xeon)."]}}